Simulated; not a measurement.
{"formula": "ScPaBr6", "space_group": "C2/m", "property": "band gap", "method": {"name": "HSE06, without phonons or spin–orbit coupling", "program": "dft", "known_error": "We have no test on such magnets, and in our tests on four magnetic dioxides of actinides HSE06 missed the measured gap by 0.3 eV on average."}, "notes": ["Whether the gap is direct is judged in the zone of the magnetic cell, which is twice as large as the crystal's primitive cell and folds its bands.", "Spin–orbit coupling, which is left out, splits a partly filled f shell, and may change this gap markedly.", "The remaining notes are on the crystal's structure and ground state.", "Few compounds of Pa have been made, so a missing competing phase is likelier than usual.", "A partly filled 5f shell has several states in r²SCAN, and a calculation can end in one that is up to 0.1 eV per atom above the lowest, with another gap and another ranking of the magnetic orders.", "r²SCAN puts the filled 5f levels of protactinium too high and the empty ones too low, so the real gap may be much wider than r²SCAN's, as it was by 1.5 to 2 eV in our tests of three dioxides.", "r²SCAN+rVV10 can choose the wrong magnetic order, or give one to a crystal that really has none."], "caution": "The crystal's structure or ground state is in some doubt; see the notes after the results.", "structure": {"cell": {"a": 6.799, "b": 11.811, "c": 6.788, "beta": 109.39}, "sites": [["Sc", "2a", 0, 0, 0], ["Pa", "2d", 0, 0.5, 0.5], ["Br", "4i", 0.2469, 0, 0.7591], ["Br", "8j", 0.2334, 0.165, 0.239]], "relaxed_in": "r²SCAN+rVV10", "starting_structure": "a calculated one from the Alexandria database"}, "values": {"band_gap_eV": 1.09, "gap_type": "indirect, but nearly direct", "least_direct_gap_eV": 1.11, "band_gap_with_spin_orbit_eV": null}, "ground_state": {"method": "r²SCAN+rVV10", "program": "dft", "energy_above_hull_meV_per_atom": 71, "band_gap_eV": 0.33, "band_gap_with_spin_orbit_eV": 0.4, "magnetic_order": "antiferromagnetic", "kind_of_order_is_decided_in_this_method": false}, "notes_on_the_results": {"notes": ["HSE06 with spin–orbit coupling isn't set up here for magnets. The change that the coupling makes in r²SCAN+rVV10 would leave a gap of 1.15 eV, but what it does to this partly filled shell there needn't hold in HSE06.", "The remaining notes are on the crystal's structure and ground state.", "The ground state's moments on protactinium are the spins alone, without the orbital moments that spin–orbit coupling brings. The real moments on protactinium, and their order, may be quite different, or they may vanish.", "The magnetic order is undecided, since the lowest states are too close to rank with confidence.", "The gap depends on the order: in r²SCAN+rVV10 and on the same k-points, another state, with a net moment of 2.0 μB per formula unit, has a gap that is 0.11 eV narrower."]}, "run_times": {"this_property": ["HSE06 single point with band energies (16 atoms, 20 k-points, bands at 8 k-points, spin-polarised): 6.5 min on 16 vCPUs (AMD EPYC).", "HSE06 single point with band energies (16 atoms, 20 k-points, bands at 8 k-points, spin-polarised): 43 min on 32 vCPUs (Intel Xeon).", "PBEsol+U single point, 2 runs (16 atoms, 6 k-points, spin-polarised): 12 to 47 s each on 4 vCPUs (Intel Xeon).", "PBEsol+U search for the lowest filling of the orbitals (16 atoms, 6 k-points, spin-polarised, light settings): 2.5 min on 4 vCPUs (Intel Xeon).", "Together these used 25 vCPU-hours."]}}